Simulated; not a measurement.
{"step": "BF* → B* + F*", "face": "Rh(211)", "about": "Part of a network of reactions for the thermal atomic layer deposition of Rh on itself. The slab was cut from the crystal at rev-vdW-DF2's lattice (a = 3.811 Å), and is 8.4 Å thick, with its lowest 50% of atoms held. It has (111) terraces three atoms wide, between (100) steps. In rev-vdW-DF2's tests of this slab with Cl, CO and an adatom, a finer k-mesh than the energies' moved an energy of adsorption by up to 0.02 eV (1.3%), a wider cell (where the site was the same) by 0.006 eV (0.4%), and more held layers by 0.03 eV (1.7%), where the percentages are of those energies' mean size. The clean slab has no moment in rev-vdW-DF2, but r²SCAN+rVV10 has a magnetic state that is 2 meV an atom lower, which isn't used.", "method": "Plane-wave PAW DFT in our DFT code. rev-vdW-DF2 made the structures and vibrations, from starts that learned potentials proposed, and r²SCAN+rVV10, optB88-vdW and RPBE are single points on those structures. optB88-vdW is close kin to rev-vdW-DF2, so their agreement shows little, and RPBE has no dispersion, so it binds large fragments too weakly. A star marks what is adsorbed. Each fragment is alone in its cell on a clean face, where a film that grows is crowded and rough. Energies are electronic, with no zero-point energy unless they say so. The slab is Rh72, with its lowest 36 atoms held, in a cell of 1.07 nm² by 22.5 Å, with a dipole correction. Its k-mesh is 2×2 shifted for structures and 3×3 for energies, which are extrapolated from a Gaussian smearing of 0.2 eV. Each energy had a search for lower electronic states. rev-vdW-DF2's also tested for a magnet, and the other methods have spin only where it found one. Wavenumbers are with the slab held still, so by the reduced mass the stretch of a bond to one of its atoms is too low, by up to about half where that atom is much the lighter. Reactants and products are each at their lowest found, and apart, from runs that aren't among those timed here. Atoms count as bonded within 1.22 times the sum of their covalent radii plus 0.1 Å, and hollows of different stacking aren't told apart.", "search": "The learned potential PET-MAD began 18 scans and 40 guesses with the bonds half made, and refined the lowest, which it also tried at 24 other places. Another learned potential climbed from 32 copies of the lowest tops. DFT tried 4 of the lowest paths, and a lower one may exist. Moves between sites and conformers are taken to be faster than the step. One calculator jumped between all these structures, which is the likely cause of any warning on its trajectory's energy.", "known_errors": ["Against 15 barriers of small molecules on Ru, Rh, Ir and NiAl, derived from measurements (three are those of functionals that match molecular beams, one of them RPBE), the mean absolute error was 0.41 eV (46% of the mean size) in rev-vdW-DF2, 0.50 (55%) in r²SCAN+rVV10, 0.35 (39%) in optB88-vdW and 0.16 (18%) in RPBE. On average rev-vdW-DF2 put the 7 from the gas 0.56 eV (77%) too low, the 5 splittings on the surface 0.29 eV (31%) too low and the 3 recombinations 0.28 eV (22%) too high. In rev-vdW-DF2, 29 differences between them of over 0.2 eV (0.87 on average) were 58% off, and 86% had the right sign. So rev-vdW-DF2 missed our pass mark (0.2 eV and 25%, with differences under 50% off and 85% right in sign). RPBE met it. Trends between faces are barely tested. No measured case had a halogen, a precursor or a large ligand, or was on Mo or a silicide.", "A random 162 steps were searched again on PET-MAD alone, about three times as hard and from another seed. In rev-vdW-DF2 its top was over 0.1 eV lower (about 14% of a typical barrier) in 24, and that much higher in 11. Only 10 of the lower ones were converged saddles that lead to the products, and those were at most 0.5 eV lower.", "As a test of the program alone, VASP made r²SCAN+rVV10 single points on the same structures for 1099 steps of smaller fragments without spin. Its barriers differed from our DFT code's by a mean 0.004 eV (0.6% of their mean size), and by at most 0.03."], "outcome": "The top is a saddle that was converged on DFT's forces, with a negative curvature along its mode. DFT relaxations from its two sides gave the structures before and after it. Those could stop at 0.05 eV/Å, so either may be a shelf and no true minimum.", "top_above_the_reactants_eV": {"rev-vdW-DF2": 1.62, "r²SCAN+rVV10": 1.61, "optB88-vdW": 1.63, "RPBE": 1.67, "range": "0.06 eV, 4% of their mean size (0.02 eV without RPBE)"}, "reaction_energy_eV": {"rev-vdW-DF2": 0.82, "r²SCAN+rVV10": 0.68, "optB88-vdW": 0.86, "RPBE": 0.84, "range": "0.18 eV, 22% of their mean size (0.18 eV without RPBE)", "signs": "agree"}, "rates": {"about": "By transition-state theory, at kT/h over the highest in free energy of the top and the two sides, with no tunnelling, diffusion or count of equivalent paths. Where two fragments meet, a constant is per site, and is to be multiplied by both coverages. The adsorbate's atoms vibrate harmonically on a rigid slab, with imaginary modes and those under 50 cm⁻¹ raised to that, which understates the entropy of what is loosely bound.", "°C": [200, 300, 400], "forward": {"rev-vdW-DF2_zero_point_change_to_the_top_eV": -0.03, "rev-vdW-DF2_prefactor_over_the_top_at_300_°C_per_s": "4.4e+12", "log10_rate_constant_per_s": {"rev-vdW-DF2": [-4.3, -1.3, 0.8], "r²SCAN+rVV10": [-4.1, -1.2, 0.9], "optB88-vdW": [-4.4, -1.4, 0.7], "RPBE": [-4.8, -1.7, 0.5], "range": [0.7, 0.5, 0.4], "range_without_RPBE": [0.3, 0.2, 0.2]}}, "backward": {"rev-vdW-DF2_zero_point_change_to_the_top_eV": -0.02, "rev-vdW-DF2_prefactor_over_the_top_at_300_°C_per_s": "5.0e+12", "log10_rate_constant_per_s": {"rev-vdW-DF2": [4.3, 5.8, 6.9], "r²SCAN+rVV10": [3.0, 4.7, 5.9], "optB88-vdW": [4.6, 6.0, 7.0], "RPBE": [4.1, 5.6, 6.7], "range": [1.6, 1.3, 1.1], "range_without_RPBE": [1.6, 1.3, 1.1]}}}, "in_rev-vdW-DF2": {"apart": {"BF*": "B to 4 Rh", "B*": "B to 5 Rh", "F*": "F to 2 Rh"}, "along_the_path": {"before": {"eV_against_the_top_on_the_structures_mesh": -1.63, "parting_B1–F2_Å": 1.34, "bonded": "B to 4 Rh"}, "top": {"eV_against_the_top_on_the_structures_mesh": 0.0, "parting_B1–F2_Å": 2.36, "bonded": "B to 4 Rh; F to 1 Rh"}, "after": {"eV_against_the_top_on_the_structures_mesh": -0.81, "parting_B1–F2_Å": 5.81, "bonded": "B to 5 Rh; F to 2 Rh"}}, "at_the_top": {"bonds_to_the_slab_Å": {"B1–Rh(s)": [2.06, 2.06, 2.07, 2.07], "F2–Rh(s)": [2.01]}, "bader_charge_e": -0.29, "bader_charges_e": {"B1": 0.32, "F2": -0.61}, "work_function_eV": {"clean": 5.15, "with_it": 5.49}, "d_band_centre_of_the_bonded_atoms_when_clean_eV": -1.76, "largest_move_of_a_slab_atom_Å": 0.08, "wavenumbers_cm-1": "155i 98 281 414 494 505", "structure_Å": "B1 0.00 0.00 -0.04; F2 1.28 1.57 1.17; Rh(s) -0.61 1.44 -1.38; Rh(s) 1.53 -0.31 -1.38; Rh(s) -2.04 -0.33 0.07; Rh(s) 0.09 -2.07 0.07; Rh(s) 1.83 2.25 -0.64"}}, "run_times": ["a search for a fragment's poses with the learned potential PET-MAD (74 atoms): 146 s on 16 vCPUs (AMD EPYC).", "a search for a step's saddles with the learned potential PET-MAD (74 atoms): 1,502 s on 16 vCPUs (Intel Xeon).", "rev-vdW-DF2 search for a saddle and its ends in our DFT code, with the learned potential PET-MAD choosing the steps, 2 runs (74 atoms): 382 to 822 s each on 16 vCPUs (AMD EPYC).", "rev-vdW-DF2 relaxation of a slab in our DFT code (72 atoms): 34 s on 16 vCPUs (AMD EPYC).", "rev-vdW-DF2 single point on a slab in our DFT code, with a search for lower electronic states, 3 runs (72 to 74 atoms): 15 to 428 s each on 16 vCPUs (AMD EPYC).", "r²SCAN+rVV10 single point on a slab in our DFT code, with a search for lower electronic states, 2 runs (72 to 74 atoms): 139 to 315 s each on 16 vCPUs (AMD EPYC, Intel Xeon).", "optB88-vdW single point on a slab in our DFT code, with a search for lower electronic states, 2 runs (72 to 74 atoms): 33 to 182 s each on 16 vCPUs (AMD EPYC).", "RPBE single point on a slab in our DFT code, with a search for lower electronic states, 2 runs (72 to 74 atoms): 38 to 184 s each on 16 vCPUs (AMD EPYC, Intel Xeon).", "searches for saddles and their ends with a learned potential, and not DFT (74 atoms): 27 s on one shared H100.", "rev-vdW-DF2 force constants of an adsorbate by finite differences in our DFT code (74 atoms): 191 s on 16 vCPUs (AMD EPYC)."]}